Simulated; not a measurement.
{"formula": "LaSc3(BO3)4", "space_group": "C2/c", "property": "band gap", "method": {"name": "HSE06, without phonons or spin–orbit coupling, but for the values that name the coupling", "program": "dft"}, "notes": ["HSE06's band edges were sought on its k-mesh, at points where the ground state's bands lie at or near their edges, and where its own levels pointed to a narrower gap. So a place that symmetry doesn't fix is usually taken from those bands, and is only rough.", "Coordinates of k are in the reciprocal axes of the conventional cell."], "values": {"band_gap_eV": 6.44, "gap_type": "indirect", "valence_top_at": "Γ", "conduction_bottom_at": "near k = (0.67, 0, −0.33)", "least_direct_gap_eV": 6.53, "least_direct_gap_at": "Γ", "band_gap_with_spin_orbit_eV": 6.42}, "structure": {"cell": {"a": 7.732, "b": 9.886, "c": 12.071, "beta": 105.32}, "sites": [["La", "4e", 0, 0.0372, 0.25], ["Sc", "4e", 0, 0.575, 0.25], ["Sc", "8f", 0.0487, 0.2509, 0.5258], ["B", "8f", 0.2014, 0.3056, 0.2258], ["B", "8f", 0.246, 0.025, 0.0002], ["O", "8f", 0.0684, 0.24, 0.1468], ["O", "8f", 0.0994, 0.0922, 0.9334], ["O", "8f", 0.11, 0.4063, 0.9313], ["O", "8f", 0.1634, 0.2717, 0.7061], ["O", "8f", 0.2025, 0.4428, 0.2417], ["O", "8f", 0.245, 0.1145, 0.4935]], "relaxed_in": "r²SCAN", "starting_structure": "a measured one from the Crystallography Open Database"}, "ground_state": {"method": "r²SCAN", "program": "dft", "energy_above_hull_meV_per_atom": 0, "band_gap_eV": 4.99, "magnetic_order": "none"}, "notes_on_the_results": {"notes": ["The gap with spin–orbit coupling is HSE06's, less the 0.02 eV that the coupling takes from the gap in r²SCAN on this structure.", "The remaining notes are on the crystal's structure and ground state.", "The crystal's relaxation began in space group Cc with 40 atoms in the primitive cell, and ended within 0.03 Å of the higher symmetry of space group C2/c."], "on_the_method": {"known_error": "In our tests on 19 crystals other than halides to which it gave over 6 eV, HSE06 missed the measured gap, mostly an edge of absorption, by 0.65 eV on average, and was usually too narrow."}}, "run_times": {"this_property": ["HSE06 single point with band energies (40 atoms, 12 k-points, bands at 5 k-points): 66 s on 16 vCPUs (AMD EPYC).", "r²SCAN+SOC single point with band energies (40 atoms, 24 k-points, with a search for the band edges over many further k-points): 65 s on 16 vCPUs (AMD EPYC).", "Together these used 35 vCPU-minutes.", "Of these, the runs added for a study of the band edges with spin–orbit coupling (methods run: r²SCAN+SOC) used 17 vCPU-minutes.", "A calculation may also rest on runs that weren't added for it."]}}